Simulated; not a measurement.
{"material": "Pa-3 PdSb₂(111) on Fm-3m Ni(111)", "family": "joints between two conductors", "design": {"substrate": "Ni", "film": "PdSb2", "fit": 1}, "method": "One abrupt interface between two stoichiometric slabs in vacuum, at 0 K, with the film strained to the substrate. Indices are on the axes of each space group's standard setting. Each crystal was relaxed beforehand in r²SCAN+rVV10 in VASP. The learned potential PET-MAD ranked its faces and endings, and with D3 chose the arrangement, and but for magnetic metals and some other magnets set the film's thinning and inner displacements and each slab's far face, which DFT holds as they are. r²SCAN+rVV10 in our DFT code (PAW, 480 eV, dipole correction) relaxed up to 6 Å on each side of the interface, and the same atoms of each slab alone, for up to three pairs of endings. The values are those of the pair with the highest work of separation less the cost of its two cuts, which is the potential's less what the bare slabs gain in DFT. That pair's bare film is then compared, by its shape, with a table, made once beforehand, of the substrates that this library's calculations relaxed for the same cut of its face. Here the most like of them lies clearly above the lowest in a cell that tiles this one, of those with no more paired anions. So the film is also started from that lowest slab, strained to fit, and relaxed and run in the same way as the search's. It ends 0.21 J/m² lower, so the work of separation, the film's bare levels and the contact potential are that film's.", "check_against_measurements": {"summary": "The works were compared with published values for 30 pairs. The 6 pairs of solid elements, whose values rest on estimated surface energies, were 0.27 J/m² off (root mean square), but the 24 of a metal on a carbide, nitride or boride, mostly measured as liquid drops and then raised by 28% (the median by which the solid metals' calculated surface energies exceed their liquids' measured surface tensions), were 1.3 J/m² too high on average, and their differences hardly beat predicting none (1.15 against 1.26 J/m²). The work functions of 41 faces, nearly all of elements, were 0.31 eV off, and 0.11 eV too low on average. Works between other compounds, and the distance, are unchecked. About a fifth of the library was added after this comparison: most of its magnets, ordered alloys and semimetals, every crystal of over 24 atoms, and those with Pr, Nd or a noble gas.", "properties": {"work of separation": {"bar": "missed, with an error in a change of 1.18 J/m², against a bar of 0.45 and 1.44 for predicting no change", "least_change_taken_as_resolved": "1.45 J/m²"}, "contact potential": {"bar": "missed, with an error in a change of 0.41 eV, against a bar of 0.30 and 0.82 for predicting no change", "least_change_taken_as_resolved": "0.45 eV"}}}, "warnings": ["Nothing tests how far the two crystals would react in time, or whether this interface could be grown. Other faces, endings or oxygen contents can give very different values."], "caution": "Some of these results are doubtful; see the notes after them.", "substrate": {"formula": "Ni", "space_group": "Fm-3m", "lattice_lengths_A": [3.469, 3.469, 3.469], "face": "(111)", "cells_in_the_ending": 1, "outer_planes_before_relaxing": "Ni, Ni at 2.0 Å", "bare_work_function_eV": 4.97}, "film": {"formula": "PdSb2", "space_group": "Pa-3", "lattice_lengths_A": [6.495, 6.495, 6.495], "face": "(111)", "cells_in_the_ending": 1, "outer_planes_before_relaxing": "Sb, Pd₄ at 0.5 Å, Sb at 0.9 Å, Sb₃ at 1.9 Å", "on_the_relaxed_bare_face": "each element's outermost atom lies at a depth of 0.0 Å for Sb and 1.1 Å for Pd", "note": "The lattice lengths are the unstrained crystal's, and the bare levels the strained film's.", "bare_work_function_eV": 4.61}, "fit": "1 cell of PdSb₂(111) on 13 of Ni(111), with [01-1] along [3-41], in 67.7 Å² and 126 atoms; the film is strained by −3.7% and −3.7% in the plane and +4.0% along its normal", "values": {"work_of_separation_J_per_m2": 2.44, "shortest_distance_across_A": 2.43, "contact_potential_eV": -0.35}, "standard_errors": {}, "definitions": {"work_of_separation_J_per_m2": "The energy to part the interface into two relaxed slabs, with the film still strained.", "shortest_distance_across_A": "The shortest distance between an atom of the substrate and one of the film.", "contact_potential_eV": "The film's work function less the substrate's, on the bare faces that join."}, "search": ["the learned potential PET-MAD, with D3's dispersion, relaxed 96 placings of 3 pairs of endings, and has a work of separation of 3.16 J/m² for this one, against its own bare slabs", "PdSb₂ ends, before relaxing and in one cell of its face, in Sb, Pd₄ at 0.5 Å, Sb at 0.9 Å, Sb₃ at 1.9 Å", "in the search, ferromagnetic Ni kept its bulk's structure throughout"], "other_endings": ["with PdSb₂ ending in Sb₃, Sb₃ at 0.9 Å, Sb at 1.9 Å, Pd₄ at 2.3 Å, the search's own cells rank 0.48 J/m² behind in the same DFT, and that pair was taken no further", "with PdSb₂ ending in Pd₄, Sb at 0.5 Å, Sb₃ at 1.4 Å, Sb₃ at 2.3 Å, the search's own cells rank 0.59 J/m² behind in the same DFT, and that pair was taken no further"], "bonding": "shortest distance across 2.43 Å (Sb–Ni, the film's atom first); contacts within 1.17 times their covalent radii and 0.7 Å of both atoms' shortest: Sb–Ni 16.2 per nm² at 2.43–2.87 Å, Pd–Ni 16.2 per nm² at 2.57–3.02 Å", "structure": {"cell_A": [[-2.453, 8.497, 0.0], [-6.132, -6.373, 0.0], [0.0, 0.0, 40.32]], "symbols": "Ni Ni Ni Ni Ni Ni Ni Ni Ni Ni Ni Ni Ni Ni Ni Ni Ni Ni Ni Ni Ni Ni Ni Ni Ni Ni Ni Ni Ni Ni Ni Ni Ni Ni Ni Ni Ni Ni Ni Ni Ni Ni Ni Ni Ni Ni Ni Ni Ni Ni Ni Ni Ni Ni Ni Ni Ni Ni Ni Ni Ni Ni Ni Ni Ni Ni Ni Ni Ni Ni Ni Ni Ni Ni Ni Ni Ni Ni Sb Sb Sb Sb Sb Sb Sb Pd Pd Pd Pd Sb Sb Sb Sb Sb Sb Sb Sb Pd Pd Pd Pd Sb Sb Sb Sb Sb Sb Sb Sb Pd Pd Pd Pd Sb Sb Sb Sb Sb Sb Sb Sb Pd Pd Pd Pd Sb", "substrate_atoms": 78, "positions_from_the_learned_potential_A": [[-3.68, -3.54, 7.02], [-4.91, -2.83, 9.03], [-4.91, -4.25, 11.03], [-3.68, -3.54, 13.03], [-4.91, -2.83, 15.04], [-4.91, -4.25, 17.04], [-4.91, -1.42, 7.02], [-6.13, -0.71, 9.03], [-6.13, -2.12, 11.03], [-4.91, -1.42, 13.03], [-6.13, -0.71, 15.04], [-6.13, -2.12, 17.04], [-6.13, 0.71, 7.02], [-7.36, 1.42, 9.03], [-7.36, 0.0, 11.03], [-6.13, 0.71, 13.03], [-7.36, 1.42, 15.04], [-7.36, 0.0, 17.04], [-2.45, -1.42, 7.02], [-3.68, -0.71, 9.03], [-3.68, -2.12, 11.03], [-2.45, -1.42, 13.03], [-3.68, -0.71, 15.04], [-3.68, -2.12, 17.04], [-3.68, 0.71, 7.02], [-4.91, 1.42, 9.03], [-4.91, -0.0, 11.03], [-3.68, 0.71, 13.03], [-4.91, 1.42, 15.04], [-4.91, -0.0, 17.04], [-4.91, 2.83, 7.02], [-6.13, 3.54, 9.03], [-6.13, 2.12, 11.03], [-4.91, 2.83, 13.03], [-6.13, 3.54, 15.04], [-6.13, 2.12, 17.04], [-1.23, 0.71, 7.02], [-2.45, 1.42, 9.03], [-2.45, -0.0, 11.03], [-1.23, 0.71, 13.03], [-2.45, 1.42, 15.04], [-2.45, -0.0, 17.04], [-2.45, 2.83, 7.02], [-3.68, 3.54, 9.03], [-3.68, 2.12, 11.03], [-2.45, 2.83, 13.03], [-3.68, 3.54, 15.04], [-3.68, 2.12, 17.04], [-3.68, 4.96, 7.02], [-4.91, 5.66, 9.03], [-4.91, 4.25, 11.03], [-3.68, 4.96, 13.03], [-4.91, 5.66, 15.04], [-4.91, 4.25, 17.04], [-7.36, 2.83, 7.02], [-6.13, -4.96, 9.03], [0.0, 0.0, 11.03], [-7.36, 2.83, 13.03], [-6.13, -4.96, 15.04], [0.0, 0.0, 17.04], [-6.13, -3.54, 7.02], [-1.23, 3.54, 9.03], [-1.23, 2.12, 11.03], [-6.13, -3.54, 13.03], [-1.23, 3.54, 15.04], [-1.23, 2.12, 17.04], [-7.36, -1.42, 7.02], [-2.45, 5.66, 9.03], [-2.45, 4.25, 11.03], [-7.36, -1.42, 13.03], [-2.45, 5.66, 15.04], [-2.45, 4.25, 17.04], [-2.45, 7.08, 7.02], [-1.23, -0.71, 9.03], [-3.68, 6.37, 11.03], [-2.45, 7.08, 13.03], [-1.23, -0.71, 15.04], [-3.68, 6.37, 17.04], [-2.8, 3.01, 33.3], [-4.34, -2.11, 33.29], [-7.73, 1.23, 33.29], [-4.17, 0.59, 32.22], [-4.02, 6.41, 32.21], [-0.55, 1.51, 32.22], [-7.0, -1.42, 31.73], [-2.1, 0.0, 30.66], [-5.14, -3.14, 30.87], [-6.44, 1.06, 30.87], [-3.29, 4.21, 30.87], [-5.77, 3.54, 30.35], [-2.37, 7.99, 29.3], [-2.74, 2.15, 29.3], [-3.63, -1.63, 29.3], [-3.01, 5.39, 28.44], [-6.3, -3.49, 28.45], [-5.55, 0.22, 28.45], [-5.77, 3.54, 27.47], [-7.0, -1.41, 26.94], [-3.93, 1.77, 26.94], [-2.71, -2.48, 26.94], [-5.77, -5.66, 26.94], [-2.09, 0.0, 26.41], [-4.85, -1.89, 25.45], [-7.66, 0.69, 25.45], [-2.36, 3.34, 25.45], [-5.47, -4.48, 24.53], [-5.11, 1.44, 24.54], [-4.29, 5.17, 24.54], [-2.12, 0.09, 23.52], [-5.73, 3.53, 23.04], [-2.77, 6.75, 23.13], [-1.47, 2.61, 23.09], [-4.56, -0.71, 23.08], [-7.03, -1.31, 22.31], [-3.56, 3.16, 21.35], [-3.27, -2.6, 21.63], [-7.3, 1.88, 21.7], [-4.31, 0.02, 19.36], [-1.02, -0.65, 19.14], [-6.36, -4.29, 20.84], [-7.45, -1.61, 19.18], [-2.36, 1.81, 19.3], [-4.81, -2.7, 19.36], [-6.81, 1.03, 19.29], [-4.0, 5.23, 19.56], [-5.97, 3.51, 19.07]], "relaxed_positions_A": [[-3.68, -3.54, 7.02], [-4.91, -2.83, 9.03], [-4.91, -4.25, 11.03], [-3.68, -3.53, 13.02], [-4.89, -2.82, 15.03], [-4.91, -4.22, 17.01], [-4.91, -1.42, 7.02], [-6.13, -0.71, 9.03], [-6.13, -2.12, 11.03], [-4.9, -1.41, 13.03], [-6.14, -0.71, 15.01], [-6.13, -2.14, 17.05], [-6.13, 0.71, 7.02], [-7.36, 1.42, 9.03], [-7.36, 0.0, 11.03], [-6.13, 0.71, 13.02], [-7.36, 1.4, 14.99], [-7.38, -0.03, 16.98], [-2.45, -1.42, 7.02], [-3.68, -0.71, 9.03], [-3.68, -2.12, 11.03], [-2.45, -1.41, 13.04], [-3.67, -0.7, 15.05], [-3.68, -2.1, 17.07], [-3.68, 0.71, 7.02], [-4.91, 1.42, 9.03], [-4.91, 0.0, 11.03], [-3.67, 0.71, 13.03], [-4.9, 1.42, 14.99], [-4.94, 0.01, 16.97], [-4.91, 2.83, 7.02], [-6.13, 3.54, 9.03], [-6.13, 2.12, 11.03], [-4.91, 2.83, 13.02], [-6.13, 3.55, 15.0], [-6.14, 2.11, 16.92], [-1.23, 0.71, 7.02], [-2.45, 1.42, 9.03], [-2.45, 0.0, 11.03], [-1.23, 0.71, 13.04], [-2.44, 1.42, 15.05], [-2.48, 0.03, 17.13], [-2.45, 2.83, 7.02], [-3.68, 3.54, 9.03], [-3.68, 2.12, 11.03], [-2.45, 2.83, 13.03], [-3.67, 3.53, 15.01], [-3.69, 2.12, 17.03], [-3.68, 4.96, 7.02], [-4.91, 5.66, 9.03], [-4.91, 4.25, 11.03], [-3.68, 4.96, 13.03], [-4.91, 5.69, 15.01], [-4.86, 4.28, 16.95], [-7.36, 2.83, 7.02], [-6.13, -4.96, 9.03], [0.0, 0.0, 11.03], [-7.36, 2.83, 13.03], [-6.12, -4.95, 15.03], [0.03, 0.01, 17.01], [-6.13, -3.54, 7.02], [-1.23, 3.54, 9.03], [-1.23, 2.12, 11.03], [-6.13, -3.53, 13.04], [-1.22, 3.55, 15.05], [-1.21, 2.12, 17.04], [-7.36, -1.42, 7.02], [-2.45, 5.66, 9.03], [-2.45, 4.25, 11.03], [-7.36, -1.42, 13.03], [-2.47, 5.65, 15.03], [-2.48, 4.22, 17.06], [-2.45, 7.08, 7.02], [-1.23, -0.71, 9.03], [-3.68, 6.37, 11.03], [-2.46, 7.08, 13.03], [-1.23, -0.71, 15.06], [-3.69, 6.37, 17.05], [-2.76, 3.02, 33.37], [-4.3, -2.1, 33.36], [-7.69, 1.24, 33.36], [-4.13, 0.6, 32.29], [-3.98, 6.42, 32.29], [-0.5, 1.52, 32.29], [-6.96, -1.4, 31.8], [-2.05, 0.02, 30.73], [-5.1, -3.12, 30.94], [-6.4, 1.07, 30.94], [-3.25, 4.22, 30.95], [-5.73, 3.55, 30.42], [-2.33, 8.0, 29.37], [-2.7, 2.16, 29.37], [-3.59, -1.62, 29.37], [-2.97, 5.4, 28.52], [-6.26, -3.47, 28.52], [-5.51, 0.23, 28.52], [-5.73, 3.55, 27.54], [-6.96, -1.4, 27.02], [-3.89, 1.78, 27.01], [-2.67, -2.46, 27.01], [-5.73, -5.65, 27.01], [-2.05, 0.01, 26.48], [-4.81, -1.88, 25.52], [-7.62, 0.7, 25.52], [-2.32, 3.35, 25.52], [-5.43, -4.47, 24.61], [-5.07, 1.45, 24.61], [-4.25, 5.18, 24.61], [-2.07, 0.09, 23.58], [-5.7, 3.53, 23.07], [-2.7, 6.77, 23.2], [-1.45, 2.61, 23.15], [-4.51, -0.72, 23.14], [-6.98, -1.31, 22.41], [-3.55, 3.13, 21.4], [-3.35, -2.63, 21.62], [-7.27, 1.9, 21.69], [-4.33, -0.02, 19.33], [-1.0, -0.68, 19.16], [-6.37, -4.29, 20.88], [-7.45, -1.59, 19.21], [-2.36, 1.73, 19.34], [-4.83, -2.74, 19.36], [-6.81, 1.06, 19.24], [-4.02, 5.21, 19.62], [-5.94, 3.51, 18.98]], "largest_force_eV_per_A": 0.069}, "notes_on_the_results": {"warnings": ["The joined cell has rearranged, moving an atom of Sb in PdSb₂ by 2.1 Å, and another search could end elsewhere.", "Alone, the slab of PdSb₂ has rearranged, moving an atom of Sb by 2.1 Å. Its bare levels are that slab's, and the work is measured against it.", "The joined cell is the search's own, and wasn't started again from the lower bare film, so it may not be the lowest. A lower one would have a higher work, and could have another line-up and dipole.", "The comparison with measurements had each search's own bare slabs and joined cell, so it doesn't test a work that is found this way."]}, "run_times": ["structure search with the learned potential PET-MAD and D3 (126 atoms): 408 s on 16 vCPUs (AMD EPYC).", "r²SCAN+rVV10 relaxation of a slab in our DFT code, 7 runs (48 to 126 atoms): 66 to 2,456 s each on 16 vCPUs (AMD EPYC, Intel Xeon).", "r²SCAN+rVV10 single point of a slab in our DFT code, 3 runs (126 atoms): 544 to 1,100 s each on 60 vCPUs (AMD EPYC, Intel Xeon).", "r²SCAN+rVV10 single point of a slab in our DFT code, 4 runs (48 to 78 atoms): 90 to 120 s each on 16 vCPUs (AMD EPYC, Intel Xeon).", "r²SCAN+rVV10 relaxation of the film that starts from the table's slab in our DFT code (48 atoms): 168 s on 16 vCPUs (Intel Xeon).", "r²SCAN+rVV10 single point of the film that starts from the table's slab in our DFT code (48 atoms): 126 s on 16 vCPUs (Intel Xeon)."]}